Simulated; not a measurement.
{"formula": "Ge4Te3S", "space_group": "P2/c", "property": "band gap", "method": {"name": "HSE06, without phonons or spin–orbit coupling, but for the values that name the coupling", "program": "dft"}, "notes": ["HSE06's band edges were sought on its k-mesh, at points where the ground state's bands lie at or near their edges, and where its own levels pointed to a narrower gap. So a place that symmetry doesn't fix is usually taken from those bands, and is only rough.", "The change that spin–orbit coupling makes to the gap is from HSE06 made self-consistent with it.", "Coordinates of k are in the reciprocal axes of the conventional cell."], "structure": {"cell": {"a": 7.114, "b": 8.612, "c": 7.163, "beta": 110.44}, "sites": [["Ge", "4g", 0.2469, 0.1478, 0.4915], ["Ge", "4g", 0.2774, 0.3375, 0.0244], ["Te", "2e", 0, 0.3674, 0.25], ["Te", "2e", 0, 0.8782, 0.25], ["Te", "2f", 0.5, 0.622, 0.25], ["S", "2f", 0.5, 0.1541, 0.25]], "relaxed_in": "r²SCAN+rVV10", "starting_structure": "a calculated one from the Alexandria database"}, "values": {"band_gap_eV": 0.67, "gap_type": "indirect", "valence_top_at": "near k = (0.43, 0.01, −0.39)", "conduction_bottom_at": "Γ", "least_direct_gap_eV": 0.76, "least_direct_gap_at": "Γ", "band_gap_with_spin_orbit_eV": 0.64, "least_direct_gap_with_spin_orbit_eV": 0.7}, "ground_state": {"method": "r²SCAN+rVV10", "program": "dft", "energy_above_hull_meV_per_atom": 79, "band_gap_eV": 0.4, "band_gap_with_spin_orbit_eV": 0.37, "magnetic_order": "none"}, "notes_on_the_results": {"on_the_method": {"known_error": "In our tests on 27 semiconductors to which it gave under 1 eV, HSE06 missed the measured gap by 0.2 eV on average."}}, "run_times": {"this_property": ["HSE06 single point with band energies (16 atoms, 40 k-points, bands at 10 k-points): 39 s on 32 vCPUs (AMD EPYC).", "HSE06 single point with band energies (16 atoms, 8 k-points, bands at 1 k-point): 16 s on 16 vCPUs (AMD EPYC 9R45).", "HSE06+SOC single point with band energies (16 atoms, 8 k-points, bands at 1 k-point): 76 s on 32 vCPUs (AMD EPYC).", "Together these used 66 vCPU-minutes."]}}